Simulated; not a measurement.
{"formula": "Y2Cu3Si", "space_group": "Fmmm", "property": "plasma frequency and Fermi velocity", "method": {"name": "r²SCAN", "program": "The DFT code and BoltzTraP2 26.3.1", "known_error": "In our tests on 28 metals, its plasma frequencies missed the measured ones by 13% in the median and were mostly too high, most of all in the magnets Fe and FeSn, at 1.7 and 2.6 times the measured."}, "notes": ["BoltzTraP2 interpolated the bands from 2735 irreducible k-points. The sums over the Fermi surface are at 300 K, without spin–orbit coupling. The plasma frequency is Drude's, unscreened. All electrons are taken to have one mean free path λ, which isn't calculated. Correlations that make electrons heavier are left out."], "structure": {"cell": {"a": 7.318, "b": 8.388, "c": 14.402}, "sites": [["Y", "8f", 0.25, 0.25, 0.25], ["Y", "8g", 0.2389, 0, 0], ["Cu", "8i", 0, 0, 0.1699], ["Cu", "16m", 0, 0.2444, 0.4154], ["Si", "8i", 0, 0, 0.3353]], "relaxed_in": "r²SCAN", "starting_structure": "a calculated one from the Alexandria database"}, "values": {"plasma_frequency_eV": 3.61, "rms_fermi_velocity_1e5_m_per_s": 3.79, "resistivity_times_mean_free_path_1e-16_ohm_m2": 16.3, "lowest_plasma_frequency_eV": 3.1, "highest_plasma_frequency_eV": 3.95, "resistivity_times_mean_free_path_along_best_axis_1e-16_ohm_m2": 14.6, "resistivity_times_mean_free_path_along_worst_axis_1e-16_ohm_m2": 18.1}, "ground_state": {"method": "r²SCAN", "program": "dft", "energy_above_hull_meV_per_atom": 42, "magnetic_order": "none"}, "notes_on_the_results": {"notes": ["The plasma frequency is 3.95 eV along b, 3.74 along c and 3.10 along a, with a root mean square of 3.61. On their own k-mesh, these sums have 0.64 states per eV and atom at the Fermi level.", "The resistivity times λ is 14.6 × 10⁻¹⁶ Ω m² along b, 16.7 along c and 18.1 along a, with a harmonic mean of 16.3."]}, "run_times": {"this_property": ["r²SCAN single point with band energies, 12 runs (12 atoms, 192 k-points): from 11 s (bands at 79 k-points) to 38 s (bands at 912 k-points) on 16 vCPUs (AMD EPYC), summing to 4.8 min.", "BoltzTraP2, band interpolation and Boltzmann transport, 5 runs (12 atoms, 6 bands): from 3 s (79 irreducible k-points) to 56 s (2,735 irreducible k-points) on 4 vCPUs (AMD EPYC), summing to 77 s.", "Together these used 81 vCPU-minutes."]}}